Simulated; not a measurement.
{"material": "amorphous SiO₂/largely crystalline HfO₂ with an oxide layer of Sn", "family": "dipole layers between amorphous silica and largely crystalline hafnia", "design": {"dopant": "Sn", "codopant": null, "share": 50}, "added_cations_1e14_per_cm2": {"Sn": 7.26}, "method": "Learned potentials made this structure. NEP89 quenched the two films, and PET-MAD relaxed them, and then, with every mass set to 25 u, melted the middle of the stack at 5000 K, held it at 3200 K for 4.5 ps, cooled it to 1400 K in 9 ps and then to 100 K, and relaxed it. r²SCAN at 500 eV (PAW, Γ point, dipole correction) then relaxed it for up to 12 steps, towards 0.12 eV/Å. Atoms tagged 0 stayed where the potentials put them, and those tagged 2 moved as one body. The undoped stacks' and crystalline oxides' values were calculated beforehand in the DFT code, with the same PAW files. A threshold shift is the vacuum step of a blank, which is the same stack with a layer of HfO₂, less this stack's.", "check_against_measurements": "This method missed its check: for six elements, differences between mean shifts were 0.32 V off, where 0.25 was allowed and predicting no change gives 0.44. That supports a large change's direction, and not its size. The other quantities are unchecked. No measured shift was compared for Sn.", "limits": "There is no silicon channel, gate metal or fixed charge, and the layer was put at the interface by hand. The potentials have no explicit long-range electrostatics. PET-MAD's energies favour large dipoles more than r²SCAN's do, so it probably exaggerates differences between layers. The slab's free faces can set its gap. The melt's height is fixed by an assumed volume for each oxide, which the added thickness mostly repeats.", "note": "This is one small glass. Its step scatters from glass to glass by 0.6 to 1.2 V, depending on the layer, so only the mean of many is a prediction. A state's shares are as the DFT code divides it among the atoms, and another division would give other shares.", "zero_of_the_shifts": "The blank only adds HfO₂ to HfO₂, which should shift nothing, yet its vacuum step lies 0.26 ± 0.05 V from that of the stack with no layer, for an unknown cause. So the zero of these shifts is unsure by about that much, and those from the blank were mostly more negative than the measured ones. This layer's mean shift is negative from the blank and positive from the stack with no layer, so the calculation doesn't show which way it moves a threshold.", "threshold_shift_of_all_cells_V": {"mean": -0.005, "standard_error": 0.066, "cells": 121, "mean_from_the_stack_with_no_layer": 0.246}, "r2SCAN": {"vacuum_step_hafnia_less_silica_eV": -1.654, "slab_gap_eV": 2.435, "highest_filled_state_shares": {"Si": 0.01, "O": 0.96, "Hf": 0.03, "Sn": 0.01}, "lowest_empty_state_shares": {"Si": 0.03, "O": 0.57, "Hf": 0.02, "Sn": 0.38}, "threshold_shift_V": 0.693, "largest_force_left_eV_per_angstrom": 0.106, "dopants": {"Sn": {"effective_coordination_number": 4.92, "oxygen_bond_angstrom": 2.027, "share_of_its_oxygens_on_Si": 0.42, "share_of_its_oxygens_on_Hf": 0.58}}, "Si_O_Si_bridges": 42, "oxygens_on_one_Si": 13, "O_O_bonds": 0}, "structure_from_the_learned_potentials": {"cell_angstrom": [10.5, 10.5, 29.0], "elements": "Si O Si O O Si Si O Si O O O O Si O Si O O O O Si O Si O O Si Si Si O O O O Si O O Si O O O Si O O O Si O Si O O O O O O O Si Si O O O O O O O Si Si Si O Si O O Si O O Hf Hf Hf Hf Hf O O O Hf Hf O Hf Hf O O O O O O Hf O O O O O O Hf Hf O Hf O O O O O O Hf O O O Hf O Hf O Hf Hf O O O O O Hf O Hf O O O O O Hf Hf O Hf Hf O O O O O O O O O O O O O Sn O O Sn O O Sn Sn O O O O O Sn O Sn Sn O Sn", "tags": "111100101001000000000101111000010101001010100010101100110001111111110011222122222111221121121212111112121112121222121121221212121221122121112122111111111111111111111111", "positions_angstrom": [[7.684, 5.023, 8.861], [5.83, 1.608, 11.537], [3.951, 8.731, 10.346], [1.391, 7.548, 12.819], [0.617, 8.298, 5.677], [5.634, 7.336, 8.357], [2.611, 5.185, 16.417], [6.863, 6.361, 8.807], [0.374, 7.44, 11.505], [8.092, 10.269, 7.753], [0.619, 5.64, 5.812], [5.275, 8.142, 9.675], [3.835, 1.949, 5.186], [0.667, 4.243, 6.643], [4.625, 6.351, 7.531], [8.202, 0.136, 6.159], [4.425, 3.103, 7.428], [7.179, 9.641, 5.347], [0.771, 4.534, 8.241], [8.822, 2.155, 8.387], [4.677, 1.736, 8.266], [7.4, 4.103, 10.167], [8.435, 2.931, 7.02], [2.82, 8.763, 9.193], [1.301, 4.309, 16.789], [3.129, 1.57, 13.702], [4.308, 1.285, 11.082], [1.352, 7.004, 6.273], [7.817, 1.752, 6.036], [5.42, 7.312, 5.185], [9.778, 3.491, 6.32], [0.524, 8.504, 10.222], [3.579, 0.453, 5.83], [7.322, 10.362, 12.833], [2.006, 3.444, 6.21], [4.613, 7.156, 12.847], [9.753, 10.49, 5.678], [1.272, 7.04, 7.906], [3.8, 7.702, 11.575], [5.799, 8.831, 5.751], [3.933, 1.947, 9.672], [2.869, 7.014, 5.724], [4.158, 10.19, 10.97], [7.788, 0.97, 8.802], [6.238, 1.427, 8.59], [0.658, 9.84, 6.174], [9.173, 5.64, 8.936], [2.009, 0.063, 5.62], [9.959, 3.859, 10.655], [0.725, 9.852, 7.784], [7.816, 0.266, 10.245], [9.342, 7.646, 12.026], [3.978, 0.544, 7.408], [3.627, 3.347, 6.032], [8.476, 3.68, 11.33], [2.394, 8.472, 15.898], [5.976, 8.555, 7.344], [4.214, 4.76, 5.433], [7.401, 4.099, 7.543], [3.131, 10.48, 13.823], [0.7, 6.051, 10.67], [3.272, 1.961, 12.128], [1.915, 7.547, 14.449], [10.497, 5.013, 9.617], [7.325, 0.933, 11.637], [9.054, 9.979, 17.872], [1.265, 8.539, 8.764], [8.373, 2.142, 11.793], [4.566, 9.791, 5.269], [4.319, 6.324, 5.929], [6.193, 7.449, 13.04], [8.032, 4.513, 12.64], [6.784, 4.385, 22.283], [9.371, 2.632, 23.382], [4.121, 9.634, 23.374], [4.898, 2.432, 16.525], [9.373, 9.632, 23.379], [8.224, 0.886, 23.807], [5.375, 6.133, 21.798], [2.653, 6.134, 21.994], [1.537, 4.385, 22.286], [5.105, 6.054, 19.731], [3.591, 2.57, 18.087], [10.465, 2.469, 19.592], [9.37, 6.131, 23.381], [5.415, 4.388, 23.758], [0.744, 4.336, 20.012], [0.216, 0.546, 15.496], [0.164, 7.887, 23.748], [6.322, 4.031, 15.233], [3.956, 0.795, 19.834], [1.537, 7.885, 22.278], [3.805, 4.224, 15.808], [8.223, 4.385, 23.81], [3.954, 7.727, 19.674], [0.164, 4.38, 23.755], [6.605, 9.483, 18.334], [1.314, 0.875, 20.072], [10.196, 5.954, 16.055], [2.616, 0.78, 18.297], [3.74, 9.504, 17.999], [6.786, 7.88, 22.279], [6.391, 6.224, 18.111], [2.65, 2.637, 21.998], [6.432, 1.012, 20.034], [1.111, 9.548, 17.972], [5.967, 3.173, 18.063], [0.126, 2.627, 21.8], [4.875, 2.786, 19.763], [7.905, 6.131, 21.988], [6.47, 7.812, 20.214], [5.371, 2.643, 21.798], [6.787, 0.885, 22.28], [2.65, 9.636, 21.986], [2.458, 7.879, 18.223], [5.413, 0.886, 23.746], [10.39, 9.698, 19.662], [5.098, 9.525, 19.66], [8.224, 7.878, 23.807], [9.05, 7.553, 16.918], [7.9, 2.637, 21.993], [2.974, 7.889, 23.805], [9.271, 8.057, 19.823], [4.121, 2.636, 23.384], [1.353, 7.906, 20.074], [1.535, 0.885, 22.28], [5.832, 9.518, 15.114], [2.974, 0.883, 23.805], [8.526, 9.28, 14.869], [0.123, 9.636, 21.794], [5.415, 7.885, 23.751], [7.775, 7.783, 18.487], [7.553, 4.454, 18.256], [2.973, 4.388, 23.815], [4.122, 6.135, 23.384], [0.055, 6.236, 19.688], [5.373, 9.631, 21.791], [6.61, 1.194, 16.67], [8.653, 6.178, 14.579], [8.76, 5.745, 19.14], [0.13, 6.13, 21.801], [8.632, 4.704, 16.609], [0.164, 0.88, 23.754], [7.897, 9.632, 21.997], [8.683, 2.732, 18.564], [4.399, 5.505, 12.72], [0.772, 6.644, 17.816], [9.233, 0.799, 20.005], [3.92, 4.499, 19.967], [4.799, 4.218, 14.05], [6.524, 4.379, 20.178], [3.331, 6.167, 17.478], [10.121, 9.318, 16.254], [3.674, 7.676, 14.102], [4.62, 2.222, 14.273], [0.618, 2.478, 15.809], [3.939, 9.604, 15.419], [10.248, 4.01, 14.822], [0.862, 1.939, 17.811], [1.922, 6.0, 15.116], [0.299, 7.807, 15.04], [2.022, 2.477, 14.394], [7.269, 0.375, 14.816], [3.583, 0.876, 16.356], [7.696, 0.873, 18.483], [8.108, 7.775, 13.549], [8.303, 2.03, 14.67], [8.256, 4.041, 14.572]]}, "structure_after_r2SCAN": {"cell_angstrom": [10.5, 10.5, 29.0], "elements": "Si O Si O O Si Si O Si O O O O Si O Si O O O O Si O Si O O Si Si Si O O O O Si O O Si O O O Si O O O Si O Si O O O O O O O Si Si O O O O O O O Si Si Si O Si O O Si O O Hf Hf Hf Hf Hf O O O Hf Hf O Hf Hf O O O O O O Hf O O O O O O Hf Hf O Hf O O O O O O Hf O O O Hf O Hf O Hf Hf O O O O O Hf O Hf O O O O O Hf Hf O Hf Hf O O O O O O O O O O O O O Sn O O Sn O O Sn Sn O O O O O Sn O Sn Sn O Sn", "tags": "111100101001000000000101111000010101001010100010101100110001111111110011222122222111221121121212111112121112121222121121221212121221122121112122111111111111111111111111", "positions_angstrom": [[7.673, 5.019, 8.854], [5.771, 1.708, 11.516], [3.935, 8.73, 10.34], [1.314, 7.539, 12.76], [0.617, 8.298, 5.677], [5.634, 7.336, 8.357], [2.452, 5.047, 16.274], [6.863, 6.361, 8.807], [0.309, 7.41, 11.45], [8.092, 10.269, 7.753], [0.619, 5.64, 5.812], [5.249, 8.109, 9.683], [3.835, 1.949, 5.186], [0.667, 4.243, 6.643], [4.625, 6.351, 7.531], [8.202, 0.136, 6.159], [4.425, 3.103, 7.428], [7.179, 9.641, 5.347], [0.771, 4.534, 8.241], [8.822, 2.155, 8.387], [4.677, 1.736, 8.266], [7.37, 4.077, 10.137], [8.435, 2.931, 7.02], [2.787, 8.789, 9.212], [1.149, 4.171, 16.641], [2.986, 1.437, 13.618], [4.27, 1.284, 11.051], [1.352, 7.004, 6.273], [7.817, 1.752, 6.036], [5.42, 7.312, 5.185], [9.778, 3.491, 6.32], [0.464, 8.482, 10.189], [3.579, 0.453, 5.83], [7.156, 10.411, 12.806], [2.006, 3.444, 6.21], [4.523, 7.08, 12.805], [9.753, 10.49, 5.678], [1.272, 7.04, 7.906], [3.726, 7.708, 11.562], [5.799, 8.831, 5.751], [3.897, 1.948, 9.648], [2.869, 7.014, 5.724], [4.225, 10.187, 10.935], [7.788, 0.97, 8.802], [6.238, 1.427, 8.59], [0.658, 9.84, 6.174], [9.164, 5.619, 8.938], [2.009, 0.063, 5.62], [9.919, 3.856, 10.668], [0.725, 9.852, 7.784], [7.781, 0.294, 10.257], [9.262, 7.554, 11.955], [3.978, 0.544, 7.408], [3.627, 3.347, 6.032], [8.428, 3.671, 11.313], [2.214, 8.378, 15.786], [5.976, 8.555, 7.344], [4.214, 4.76, 5.433], [7.401, 4.099, 7.543], [3.044, 10.347, 13.71], [0.693, 6.028, 10.644], [3.164, 1.889, 12.065], [1.779, 7.445, 14.372], [10.484, 4.985, 9.612], [7.246, 0.979, 11.623], [8.898, 9.962, 17.696], [1.246, 8.538, 8.755], [8.338, 2.142, 11.828], [4.566, 9.791, 5.269], [4.319, 6.324, 5.929], [6.103, 7.373, 12.977], [7.893, 4.482, 12.602], [6.516, 4.267, 22.138], [9.104, 2.514, 23.236], [3.853, 9.516, 23.229], [4.673, 2.323, 16.405], [9.106, 9.513, 23.234], [7.957, 0.767, 23.662], [5.107, 6.014, 21.653], [2.386, 6.016, 21.848], [1.27, 4.267, 22.14], [4.863, 5.93, 19.58], [3.34, 2.456, 17.945], [10.226, 2.354, 19.451], [9.103, 6.012, 23.235], [5.147, 4.269, 23.612], [0.476, 4.22, 19.874], [0.199, 0.358, 15.351], [-0.103, 7.768, 23.602], [6.186, 3.892, 15.086], [3.707, 0.66, 19.678], [1.27, 7.767, 22.132], [3.671, 4.133, 15.649], [7.956, 4.267, 23.664], [3.713, 7.611, 19.555], [-0.104, 4.262, 23.61], [6.429, 9.366, 18.216], [1.065, 0.761, 19.924], [10.066, 5.829, 15.949], [2.385, 0.658, 18.143], [3.551, 9.365, 17.845], [6.519, 7.761, 22.134], [6.154, 6.096, 17.942], [2.383, 2.518, 21.852], [6.179, 0.894, 19.888], [0.908, 9.404, 17.843], [5.707, 3.104, 17.926], [-0.142, 2.509, 21.654], [4.617, 2.677, 19.622], [7.637, 6.012, 21.842], [6.221, 7.676, 20.06], [5.104, 2.524, 21.653], [6.52, 0.766, 22.134], [2.383, 9.517, 21.841], [2.251, 7.738, 18.102], [5.146, 0.768, 23.601], [10.157, 9.583, 19.522], [4.878, 9.405, 19.511], [7.957, 7.759, 23.662], [8.883, 7.458, 16.822], [7.632, 2.518, 21.847], [2.706, 7.77, 23.659], [9.026, 7.959, 19.674], [3.854, 2.518, 23.238], [1.104, 7.787, 19.94], [1.267, 0.766, 22.134], [5.692, 9.419, 15.044], [2.706, 0.765, 23.66], [8.388, 9.18, 14.749], [-0.145, 9.518, 21.648], [5.147, 7.767, 23.605], [7.545, 7.62, 18.343], [7.317, 4.34, 18.108], [2.706, 4.27, 23.669], [3.855, 6.017, 23.238], [-0.201, 6.122, 19.559], [5.106, 9.512, 21.646], [6.393, 1.092, 16.584], [8.492, 6.071, 14.535], [8.494, 5.646, 19.022], [-0.138, 6.012, 21.655], [8.496, 4.568, 16.516], [-0.103, 0.761, 23.608], [7.629, 9.514, 21.852], [8.426, 2.623, 18.473], [4.31, 5.431, 12.618], [0.572, 6.493, 17.71], [8.979, 0.672, 19.89], [3.672, 4.382, 19.839], [4.675, 4.078, 13.892], [6.277, 4.276, 20.029], [3.144, 6.041, 17.352], [9.972, 9.197, 16.132], [3.582, 7.537, 14.081], [4.474, 2.095, 14.195], [0.401, 2.327, 15.644], [3.799, 9.471, 15.336], [10.117, 3.918, 14.676], [0.612, 1.821, 17.666], [1.768, 5.888, 14.996], [0.138, 7.663, 14.942], [1.874, 2.336, 14.306], [7.137, 0.28, 14.782], [3.393, 0.746, 16.233], [7.485, 0.747, 18.372], [8.015, 7.636, 13.47], [8.273, 1.912, 14.781], [8.126, 3.924, 14.504]]}, "run_times": ["melt and quench of 2 cells with the learned potential PET-MAD, 64 runs (168 atoms): 2,210 to 6,397 s each on 4 vCPUs (AMD EPYC, Intel Xeon).", "r²SCAN relaxation, 126 runs (168 atoms): 108 to 1,826 s each on 16 vCPUs (AMD EPYC, Intel Xeon).", "HSE06 single point, 4 runs (168 atoms): 455 to 894 s each on 16 vCPUs (AMD EPYC, Intel Xeon)."]}